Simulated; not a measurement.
{"formula": "MnPdTe3", "space_group": "Pm", "property": "Bader charges", "method": {"name": "r²SCAN+rVV10, with Bader's analysis of the density", "program": "our DFT code", "known_error": "In our tests on over 100 crystals, our DFT code's and VASP's mean charges of an element differed by 0.01 e in the median, and by about 0.3 e at most, in perchlorates, where our DFT code's match a calculation with all the electrons."}, "notes": ["Sites are numbered by element in the order of the structure's list, and are given only where an element's atoms differ by 0.05 e or more.", "A Bader charge is not an oxidation state: in a salt it's usually smaller, and in an alloy it also counts how the atoms share the space.", "Our own script averages the atoms' charges, and gives any maximum of the density on a bond between two like atoms of a non-metal or metalloid to those atoms.", "Electrons between the atoms, as in an electride, count as an atom's unless the density has a maximum there.", "The values leave out spin–orbit coupling.", "The remaining notes are on the crystal's structure and ground state.", "r²SCAN+rVV10 can give a metal moments that are too large, or that the real one lacks, and can choose the wrong order."], "structure": {"cell": {"a": 5.535, "b": 3.946, "c": 6.31, "beta": 112.13}, "sites": [["Mn", "1a", 0, 0, 0], ["Pd", "1b", 0.4175, 0.5, 0.2954], ["Te", "1a", 0.21, 0, 0.4521], ["Te", "1a", 0.5186, 0, 0.0552], ["Te", "1b", 0.8617, 0.5, 0.6878]], "relaxed_in": "r²SCAN+rVV10", "starting_structure": "a calculated one from the Alexandria database"}, "values": {"mean_charges_e": {"Mn": 0.86, "Pd": -0.22, "Te": -0.21}, "charges_of_unlike_sites_e": {"Te1": -0.05, "Te2": -0.23, "Te3": -0.36}, "mean_basin_volumes_Å3": {"Mn": 13.6, "Pd": 19.4, "Te": 31.5}}, "ground_state": {"method": "r²SCAN+rVV10", "program": "our DFT code", "energy_above_hull_meV_per_atom": 144, "magnetic_order": "ferromagnetic"}, "run_times": {"this_property": ["Our DFT code, r²SCAN+rVV10 single point with Bader charges (5 atoms, 672 k-points, spin-polarised): 28 s on 16 vCPUs (AMD EPYC)."]}}